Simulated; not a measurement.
{"formula": "K2Pb(SO4)2", "space_group": "R-3m", "property": "Seebeck coefficient against doping and temperature", "of": {"carriers": "electrons"}, "method": {"name": "Boltzmann equation at a constant relaxation time, on r²SCAN's bands with spin–orbit coupling", "program": "The DFT code and BoltzTraP2 26.3.1", "known_error": "In our only tests with gaps over 1 eV in r²SCAN, on three oxides and TiCoSb, whose gaps reach 2.2 eV, it fell short of all 14 measured coefficients, typically by a third."}, "notes": ["BoltzTraP2 interpolated the bands from 96 k-points that symmetry leaves distinct, and misses further points near the edges by about 1 meV.", "Each mass is that of one parabolic band with as many electrons and the same conductivity or Seebeck coefficient.", "The values without an axis are for grains of all orientations side by side.", "While one sign of carrier conducts, the coefficient depends on how the relaxation time changes with energy, and not on its length. The second set of values has scattering in proportion to the density of states, which in doped crystals missed measurements by more, nearly always falling short, and sometimes had the wrong sign.", "The highest power factor is sought among the dopings of 10¹⁷ to 10²¹ per cm³ that give the coefficient the carriers' own sign, and leave the Fermi level within 0.5 eV of the gap.", "Doping only moves the Fermi level in the static crystal's bands, which is crude at 10²¹ per cm³. Phonon drag and polarons are left out, and whether the crystal can be so doped or so heated isn't calculated.", "The remaining notes are on the crystal's structure and ground state.", "The gap in r²SCAN is typically 20 to 30% too narrow, by our tests.", "With spin–orbit coupling a gap in r²SCAN is usually too narrow, so it needn't be nearer the real one than the gap without."], "caution": "The crystal's structure or ground state is in some doubt; see the notes after the results.", "structure": {"cell": {"a": 5.495, "c": 20.831}, "sites": [["K", "6c", 0, 0, 0.2019], ["Pb", "3a", 0, 0, 0], ["S", "6c", 0, 0, 0.4022], ["O", "6c", 0, 0, 0.3315], ["O", "18h", 0.1471, 0.8529, 0.5734]], "relaxed_in": "r²SCAN", "starting_structure": "a measured one from the Crystallography Open Database"}, "values": {"net_doping_per_cm3": [1e+18, 1e+19, 1e+20, 1e+21], "seebeck_coefficient_microvolt_per_K": {"300 K": [-714, -516, -321, -145], "600 K": [-779, -581, -382, -184], "900 K": [-794, -596, -397, -194]}, "seebeck_coefficient_with_scattering_by_density_of_states_microvolt_per_K": {"300 K": [-628, -430, -236, -75], "600 K": [-732, -533, -336, -147], "900 K": [-769, -571, -372, -175]}, "seebeck_coefficient_by_axis_microvolt_per_K": {"a": {"300 K": [-703, -505, -310, -135], "600 K": [-774, -575, -377, -180], "900 K": [-792, -593, -394, -192]}, "c": {"300 K": [-821, -622, -422, -203], "600 K": [-808, -610, -410, -202], "900 K": [-805, -607, -407, -201]}}, "conductivity_over_relaxation_time_1e18_per_ohm_m_s": {"300 K": [0.0062, 0.061, 0.6, 4.9], "600 K": [0.0037, 0.037, 0.37, 3.3], "900 K": [0.0027, 0.026, 0.26, 2.4]}, "conductivity_over_relaxation_time_by_axis_1e18_per_ohm_m_s": {"a": {"300 K": [0.0084, 0.083, 0.8, 6.2], "600 K": [0.0047, 0.047, 0.46, 4.0], "900 K": [0.0033, 0.033, 0.33, 2.9]}, "c": {"300 K": [0.0018, 0.018, 0.18, 2.3], "600 K": [0.0018, 0.018, 0.18, 1.7], "900 K": [0.0014, 0.014, 0.14, 1.3]}}, "fermi_level_above_the_conduction_band_bottom_eV": {"300 K": [-0.15, -0.09, -0.03, 0.04], "600 K": [-0.37, -0.25, -0.13, 0.0], "900 K": [-0.6, -0.42, -0.25, -0.06]}, "conductivity_mass_in_electron_masses": {"300 K": [4.6, 4.6, 4.7, 5.7], "600 K": [7.6, 7.6, 7.7, 8.6], "900 K": [11, 11, 11, 12]}, "seebeck_mass_in_electron_masses": {"300 K": [5.5, 5.5, 5.6, 5.8], "600 K": [4.6, 4.6, 4.5, 4.2], "900 K": [3.4, 3.4, 3.4, 3.0]}, "highest_power_factor_over_relaxation_time_1e10_W_per_m_K2_s": {"300 K": 11, "600 K": 11, "900 K": 9.0}, "doping_at_that_power_factor_per_cm3": {"300 K": 7e+20, "600 K": 9e+20, "900 K": 9e+20}, "seebeck_coefficient_at_that_power_factor_microvolt_per_K": {"300 K": -167, "600 K": -194, "900 K": -201}, "gap_of_these_bands_eV": 4.42}, "ground_state": {"method": "r²SCAN", "program": "dft", "energy_above_hull_meV_per_atom": 0, "magnetic_order": "none"}, "notes_on_the_results": {"notes": ["The bands have a gap of 4.42 eV, against a gap of 5.14 eV without spin–orbit coupling.", "Within 0.3 eV of their bottom, the conduction bands have minima at the zone-boundary point k = (0, 0, 1.5) (one valley) and at the zone-boundary point k = (0.5, 0, 0.5) (3 valleys, 0.04 eV higher). Here k is in the reciprocal axes of the conventional cell. Valleys with a barrier of under 15 meV between them count as one.", "The remaining notes are on the crystal's structure and ground state.", "Learned potentials relaxed some other structures of this formula and put them higher, and DFT didn't calculate them, so one may still be lower."]}, "run_times": {"this_property": ["r²SCAN+SOC single point with band energies, 2 runs (13 atoms, 108 k-points): 21 s (bands at 32 k-points) and 48 s (bands at 104 k-points) on 16 vCPUs (Intel Xeon).", "BoltzTraP2, band interpolation and Boltzmann transport (13 atoms, 7 bands, 96 irreducible k-points): 4 s on 4 vCPUs (AMD EPYC).", "BoltzTraP2, band interpolation and search for valleys (13 atoms, 7 bands, 96 irreducible k-points): 2 s on 4 vCPUs (AMD EPYC).", "Together these used 19 vCPU-minutes."]}}